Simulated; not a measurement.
{"formula": "Y4GeSi3", "space_group": "Pmm2", "property": "surface energy and work function", "of": {"face": "(0 0 1)", "terminations": ["Y, with Si at 0.65 Å and Ge at 2.34 Å beneath it as cut", "Y, with Si at 0.68 Å, Si at 2.29 Å, Y at 2.95 Å, Y at 5.29 Å and Ge at 5.94 Å beneath it as cut"]}, "method": {"name": "r²SCAN on a slab", "program": "dft", "known_error": "In our r²SCAN tests, work functions were 0.2 eV too low on average and up to 0.7 (37 faces of 16 crystals), and five elements' mean surface energies within 21% of measurement; compounds' are untested."}, "notes": ["The surface stress is rough: in our test on one face of a metal, it went from 0.8 to 1.9 N/m with the mesh and the thickness.", "The slab's two sides differ, so its energy and stress are their means, and any pair of numbers is in the order of the terminations.", "The slab is bare and stoichiometric. A learned potential (PET-OMat) chose its cut and starting positions, from which r²SCAN relaxed it, with its middle held. A reconstruction may have been missed, and no other thickness was tried."], "values": {"mean_surface_energy_J_per_m2": 1.1, "work_function_eV": [2.33, 2.29], "mean_tensile_surface_stress_averaged_over_directions_N_per_m": 1.3, "outer_atoms_move_out_from_slab_middle_A": [{"Y": -0.09}, {"Y": -0.09}]}, "structure": {"cell": {"a": 3.865, "b": 4.291, "c": 10.597}, "sites": [["Y", "1a", 0, 0, 0], ["Y", "1b", 0, 0.5, 0.497], ["Y", "1c", 0.5, 0, 0.2782], ["Y", "1d", 0.5, 0.5, 0.7791], ["Ge", "1a", 0, 0, 0.718], ["Si", "1b", 0, 0.5, 0.2137], ["Si", "1c", 0.5, 0, 0.558], ["Si", "1d", 0.5, 0.5, 0.0622]], "relaxed_in": "r²SCAN", "starting_structure": "a guess, made by putting other elements into another crystal's structure, and relaxing or resizing it with learned potentials", "slab": {"atoms": 8, "thickness_A": 10.6, "surface_cell": {"a": 3.86, "b": 4.29, "gamma": 90.0}}}, "ground_state": {"method": "r²SCAN", "program": "dft", "energy_above_hull_meV_per_atom": 5, "magnetic_order": "none"}, "notes_on_the_results": {"notes": ["The cut breaks 24.1 Y–Y (3.70 Å) and 12.1 Y–Si (2.97 to 3.00 Å) bonds per nm², for the two new faces together.", "Another cut of this face gives 1.05 J/m², as the mean of its two sides."]}, "run_times": {"this_property": ["The learned potential PET-OMat, first guess at the structure, which DFT may not use (8 atoms): 8 s on 4 vCPUs (Intel Xeon).", "The learned potential PET-OMat, screening and relaxations of candidate slabs, 3 runs (at most 112 atoms): from 17 s (1 face) to 2.0 min (13 faces) on 16 vCPUs (AMD EPYC), summing to 2.8 min.", "r²SCAN relaxation in a fixed cell, 4 runs (cell with vacuum): from 9 s (8 atoms, 90 k-points, 4 steps) to 30 s (24 atoms, 36 k-points, 5 steps) on 16 vCPUs (AMD EPYC), summing to 81 s.", "r²SCAN single point, 2 runs (8 atoms, 182 k-points, cell with vacuum): 23 to 25 s each on 4 vCPUs (AMD EPYC).", "r²SCAN single point, 5 runs: from 12 s (8 atoms, 1,274 k-points) to 31 s (24 atoms, 84 k-points, cell with vacuum) on 16 vCPUs (AMD EPYC), summing to 1.7 min.", "Together these used 97 vCPU-minutes.", "These runs were for 4 cuts of its faces together."]}}